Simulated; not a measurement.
{"material": "amorphous Si₂₅Se₇₅", "nominal_atomic_percent": {"Se": 75.0, "Si": 25.0}, "how_its_cells_were_made": "A learned potential (a NEP) cooled 6 melts of about 100 atoms (starting temperature 1200 K) at 0.7 K/ps, under 0.3 GPa, and another, PET-MAD, annealed them. VASP, in r²SCAN+rVV10 without spin, then relaxed each glass's atoms and volume at 0 K. The melts were cooled under a load, which was chosen to bring six trial glasses near their measured densities. So fast a quench leaves more disorder than a real glass has, and the composition may really crystallise or unmix.", "cells": 6, "density": {"method": "The volume that VASP's r²SCAN+rVV10 gave after the learned potential's quench.", "known_error": "It was about 4% under the measured density in 32 chalcogenide glasses and films.", "g_per_cm3": 3.53}, "thermal_conductivity": {"method": "Calculated by the harmonic theory of Allen and Feldman, in r²SCAN+rVV10 without spin, by our plane-wave PAW DFT code. That relaxed each cell's atoms again at its volume, to 0.003 eV/Å, and found its force constants by perturbation theory, at 300 eV and Γ. They were interpolated to 4×4×4 wavevectors, with the long-ranged forces of the Born charges. A mode's diffusivity sums its couplings to the others by the heat flux, and we gave that sum's delta function a Gaussian's standard deviation of 0.44 to 0.45 meV, which is four spacings of the lower half of the modes. The modes have Bose–Einstein statistics, and the structure is frozen at every temperature. Anharmonicity, the long free paths of sound waves, any electrons' heat and a film's interfaces are left out.", "known_error": "It usually reads low, and it failed its check on changes. For about 35 chalcogenide glasses and films at room temperature, it gave a median of about 0.75 of the measured value, and 0.6 to 1.15 for eight in ten. Most bulk selenides read about 0.7, as did Ge₂Sb₂Te₅, the best-measured film, while one laboratory's films and two Te-rich glasses mostly read high. It followed the changes among bulk Ge–Ga–Se glasses, but among like tellurides it did worse than assuming none. Other temperatures are unchecked, and many such glasses soften or crystallise below 600 K.", "numerical_tests": "In tests on about ten chalcogenide cells, another k-point moved the value at 300 K by up to 4%, and the recommended 500 eV by about 1% at most. Leaving out the Born charges' forces lowered it by 2 to 6%. VASP's force constants, with our own sum, gave 7% more in one cell. Twice the atoms moved GeSe₂'s by −1 ± 3%.", "cautions": ["Some of these results are doubtful; see the notes after them."], "at_300_k_w_per_m_k": 0.14, "its_standard_error_over_the_cells": 0.005, "by_cell_at_300_k_w_per_m_k": {"1": 0.143, "2": 0.13, "3": 0.135, "4": 0.126, "5": 0.154, "6": 0.153}, "thermal_diffusivity_at_300_k_mm2_per_s": 0.117, "by_temperature_w_per_m_k": {"100 K": 0.116, "150 K": 0.127, "200 K": 0.133, "250 K": 0.137, "300 K": 0.14, "400 K": 0.143, "500 K": 0.145, "600 K": 0.146}, "notes_on_the_results": {"cautions": ["In cells 2 and 5, some interpolated modes away from Γ are imaginary, and are left out."]}}, "minimum_thermal_conductivity": {"method": "Cahill and Pohl's formula, for comparison, with the speeds of sound from Voigt's averages of VASP's r²SCAN+rVV10 elastic constants. For those a learned potential proposed how the ions follow a strain.", "known_error": "It reads high. For about 35 chalcogenides, the value at 300 K was a median 1.3 times the measured one, and 1.1 to 2.1 for eight in ten. Such cells' Young's moduli average about 14% under the measured ones, so the speeds are probably a little low.", "longitudinal_and_transverse_speeds_km_per_s": [2.04, 1.1], "at_300_k_w_per_m_k": 0.24, "at_high_temperature_w_per_m_k": 0.24}, "thermodynamics": {"method": "Our harmonic sums over the same r²SCAN+rVV10 modes of our DFT code, at constant volume.", "known_error": "They weren't checked against measurements. They leave out anharmonicity, expansion, the glass transition and the configurational entropy.", "heat_capacity_j_per_g_k": {"100 K": 0.225, "150 K": 0.275, "200 K": 0.307, "250 K": 0.327, "300 K": 0.34, "400 K": 0.354, "500 K": 0.362, "600 K": 0.366}, "vibrational_entropy_at_300_k_j_per_k_and_mole_of_atoms": 37.2, "zero_point_energy_mev_per_atom": 36.1}, "vibrations": {"method": "Our sums over the same harmonic r²SCAN+rVV10 modes and Allen–Feldman diffusivities of our DFT code, with the cells pooled. A participation ratio is 1 where all atoms share a mode's energy equally.", "known_error": "They weren't checked against measurements. In four cells of various glasses, VASP's wavenumbers agreed within about 5 cm⁻¹ (root mean square). So small a cell describes the lowest band poorly, and overstates a localised mode's participation ratio.", "columns": ["per cent of the modes", "their mean diffusivity in mm²/s", "per cent of the conductivity at 300 K", "their mean participation ratio at Γ", "per cent of the infrared intensity at Γ, by the Born charges of every cell"], "by_wavenumber_per_cm": {"0 to 50": [15.6, 0.289, 42.8, 0.39, 0.2], "50 to 100": [20.6, 0.149, 28.7, 0.38, 0.7], "100 to 150": [17.6, 0.086, 13.9, 0.34, 1.3], "150 to 200": [4.7, 0.034, 1.4, 0.17, 0.3], "200 to 250": [11.1, 0.015, 1.4, 0.11, 2.1], "250 to 300": [5.5, 0.005, 0.2, 0.04, 2.2], "300 to 350": [2.4, 0.004, 0.1, 0.04, 1.5], "350 to 400": [6.4, 0.084, 3.9, 0.1, 56.0], "400 to 450": [7.3, 0.096, 4.8, 0.12, 23.8], "450 to 500": [8.2, 0.053, 2.7, 0.12, 11.4], "500 to 550": [0.6, 0.004, 0.0, 0.04, 0.5]}}, "dielectric_response": {"method": "Perturbation theory in r²SCAN+rVV10 by our DFT code, on one shifted k-point, with the ions' part from the harmonic modes at Γ. One soft mode can dominate that part in a cell, so these are medians over every cell.", "known_error": "These weren't checked against measurements, and defect levels in a quenched cell's gap can inflate them. In 99 chalcogenide cells the electronic constant was a median 6% above that of a method in VASP, and the static one 9%.", "electronic_dielectric_constant": 5.03, "static_dielectric_constant": 6.2, "mean_born_charges_e": {"Se": -0.74, "Si": 2.22}}, "run_times": ["r²SCAN+rVV10 relaxation, perturbation theory with a field and Allen–Feldman sums in our DFT code, 6 runs (100 atoms): 794 to 1,071 s each on 16 vCPUs (AMD EPYC)."]}